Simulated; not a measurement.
{"formula": "Y2RhGa2", "space_group": "C2/m", "property": "plasma frequency and Fermi velocity", "method": {"name": "r²SCAN", "program": "The DFT code and BoltzTraP2 26.3.1", "known_error": "In our tests on 28 metals, its plasma frequencies missed the measured ones by 13% in the median and were mostly too high, most of all in the magnets Fe and FeSn, at 1.7 and 2.6 times the measured."}, "notes": ["BoltzTraP2 interpolated the bands from 282 irreducible k-points. The sums over the Fermi surface are at 300 K, without spin–orbit coupling. The plasma frequency is Drude's, unscreened. All electrons are taken to have one mean free path λ, which isn't calculated. Correlations that make electrons heavier are left out."], "values": {"plasma_frequency_eV": 2.73, "rms_fermi_velocity_1e5_m_per_s": 3.65, "resistivity_times_mean_free_path_1e-16_ohm_m2": 25.6, "lowest_plasma_frequency_eV": 1.65, "highest_plasma_frequency_eV": 3.66, "resistivity_times_mean_free_path_along_best_axis_1e-16_ohm_m2": 14.8, "resistivity_times_mean_free_path_along_worst_axis_1e-16_ohm_m2": 62.0}, "structure": {"cell": {"a": 10.874, "b": 4.236, "c": 10.384, "beta": 117.96}, "sites": [["Y", "4i", 0.0061, 0, 0.3287], ["Y", "4i", 0.1868, 0, 0.1159], ["Rh", "4i", 0.2751, 0, 0.6369], ["Ga", "4i", 0.3549, 0, 0.4405], ["Ga", "4i", 0.4834, 0, 0.1159]], "relaxed_in": "r²SCAN", "starting_structure": "a calculated one from the Alexandria database"}, "ground_state": {"method": "r²SCAN", "program": "dft", "energy_above_hull_meV_per_atom": 18, "magnetic_order": "none"}, "notes_on_the_results": {"notes": ["The plasma frequency is 3.66 eV along b, 2.49 at 12° from a and 1.65 at 12° from the normal to the ab plane, with a root mean square of 2.73. On their own k-mesh, these sums have 0.45 states per eV and atom at the Fermi level.", "The resistivity times λ is 14.8 × 10⁻¹⁶ Ω m² along b, 29.9 at 10° from a and 62.0 at 10° from the normal to the ab plane, with a harmonic mean of 25.6."]}, "run_times": {"this_property": ["r²SCAN single point with band energies, 3 runs (10 atoms, 240 k-points): from 13 s (bands at 128 k-points) to 22 s (bands at 320 k-points) on 16 vCPUs (AMD EPYC), summing to 51 s.", "BoltzTraP2, band interpolation and Boltzmann transport, 2 runs (10 atoms, 7 bands): 3 s (128 irreducible k-points) and 3 s (282 irreducible k-points) on 4 vCPUs (AMD EPYC).", "Together these used 14 vCPU-minutes."]}}